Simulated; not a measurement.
{"formula": "CrRu5", "space_group": "Cm", "property": "orbital make-up of the electronic states", "method": {"name": "r²SCAN, with Löwdin's projections of the states", "program": "our DFT code", "known_error": "In our tests on 61 crystals, our DFT code and VASP agreed within 0.05 eV on a centre and 1 point on a share nine times in ten, but another choice of orbitals often changes a share by 10 to 60% of itself, and typically moves a centre by 0.1 eV, or by 0.3 for an early metal's d and 0.7 for a metal's p."}, "notes": ["Our DFT code projects the states on free atoms' orbitals, made orthogonal by Löwdin's method, and our own script averages over energy, so counts and shares are approximate.", "A shell's centre is the mean energy of the middle 80% of its filled states, over all its element's atoms, and its marks are the means around their 10% and 90% points. Its count includes its share of the bonds, so a formally empty shell has one too.", "Energies are from the Fermi level, and states are counted down to −12 eV, or −17 for Cr 3d. A shell may have gaps between its marks, so its centre is a mean and needn't be a level. Weight in a distant band can pull a mark far out, and the centre too.", "Densities of states are of both spins, and are converged to about 5%, except beside narrow peaks and in dips. Those at the Fermi level are averaged over about 0.1 eV, so beside a steep edge they take in its tail.", "The rest of the states lies in shells that aren't named, such as most elements' outer s, or in no orbital, as between the atoms. Most metals' empty p shells aren't projected on, so their neighbours' counts and shares take in part of that weight.", "The remaining notes are on the crystal's structure and ground state.", "r²SCAN puts the magnetic metals Cr, Fe and Co too low in energy beside many of their compounds, so one that has been made can seem unstable, most of all where that element is among its competing phases.", "r²SCAN can give a metal moments that are too large, or that the real one lacks, and can choose the wrong order."], "caution": "The crystal's structure or ground state is in some doubt; see the notes after the results.", "values": {"filled_shells": {"Cr 3d": {"electrons_per_atom": 4.9, "centre_eV": -2.14, "lower_mark_eV": -4.7, "upper_mark_eV": -0.5}, "Ru 4d": {"electrons_per_atom": 7.2, "centre_eV": -3.13, "lower_mark_eV": -5.5, "upper_mark_eV": -0.8}}, "states_at_the_fermi_level_per_eV_per_atom": 0.79, "mean_states_per_eV_per_atom_in_ranges_from_the_fermi_level": {"−1.5 to 0 eV": 1.15, "−0.3 to 0 eV": 0.88, "0 to 0.3 eV": 0.78, "0 to 1.5 eV": 0.98}, "shares_at_the_fermi_level_percent": {"Ru 4d": 74, "Cr 3d": 18, "the rest": 8}, "states_at_the_fermi_level_per_eV_per_atom_of_its_element": {"Cr 3d": 0.84, "Ru 4d": 0.7}}, "structure": {"cell": {"a": 9.705, "b": 2.697, "c": 6.32, "beta": 103.68}, "sites": [["Cr", "2a", 0, 0, 0], ["Ru", "2a", 0.0582, 0, 0.6148], ["Ru", "2a", 0.3352, 0, 0.6691], ["Ru", "2a", 0.3892, 0, 0.2797], ["Ru", "2a", 0.6677, 0, 0.3334], ["Ru", "2a", 0.7259, 0, 0.9464]], "relaxed_in": "r²SCAN", "starting_structure": "a calculated one from the Alexandria database"}, "ground_state": {"method": "r²SCAN", "program": "our DFT code", "energy_above_hull_meV_per_atom": 34, "magnetic_order": "antiferromagnetic"}, "notes_on_the_results": {"notes": ["Within 1.5 eV of the Fermi level the density of states, per eV and atom and averaged over about 0.1 eV, is highest (1.52) at the lower end of that range. Within 1.5 eV of the Fermi level it is lowest (0.75) at +0.35 eV.", "The remaining notes are on the crystal's structure and ground state.", "In its magnetic order, a distortion strains the crystal by up to 0.2% and shifts atoms by up to 0.02 Å, which is averaged out in the structure that is given."]}, "run_times": {"this_property": ["Our DFT code, r²SCAN single point with density of states (12 atoms, 336 k-points, 2,156-point k-mesh for the density of states, spin-polarised): 19 min on 16 vCPUs (AMD EPYC)."]}}